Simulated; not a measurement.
{"formula": "CaSn5", "space_group": "Immm", "property": "Bader charges", "method": {"name": "r²SCAN, with Bader's analysis of the density", "program": "our DFT code", "known_error": "In our tests on over 100 crystals, our DFT code's and VASP's mean charges of an element differed by 0.01 e in the median, and by about 0.3 e at most, in perchlorates, where our DFT code's match a calculation with all the electrons."}, "notes": ["Sites are numbered by element in the order of the structure's list, and are given only where an element's atoms differ by 0.05 e or more.", "A Bader charge is not an oxidation state: in a salt it's usually smaller, and in an alloy it also counts how the atoms share the space.", "Our own script averages the atoms' charges, and gives any maximum of the density on a bond between two like atoms of a non-metal or metalloid to those atoms.", "Electrons between the atoms, as in an electride, count as an atom's unless the density has a maximum there.", "The values leave out spin–orbit coupling.", "The remaining notes are on the crystal's structure and ground state.", "r²SCAN puts grey tin, the reference for Sn, about 0.1 eV per atom too far below white tin, the metal (against the real difference in Mehl et al., arXiv:2010.07168). So a metal's formation energy can be about 0.1 eV too high for each Sn atom, as our fit to measured intermetallics also finds, with a wide scatter. That changes its energy above the hull only where elemental Sn is a competing phase."], "structure": {"cell": {"a": 4.472, "b": 6.825, "c": 11.052}, "sites": [["Ca", "2a", 0, 0, 0], ["Sn", "2d", 0.5, 0, 0.5], ["Sn", "8l", 0, 0.219, 0.3387]], "relaxed_in": "r²SCAN", "starting_structure": "a calculated one from the Alexandria database"}, "values": {"mean_charges_e": {"Ca": 1.39, "Sn": -0.28}, "charges_of_unlike_sites_e": {"Sn1": -0.16, "Sn2": -0.31}, "mean_basin_volumes_Å3": {"Ca": 15.7, "Sn": 30.6}}, "ground_state": {"method": "r²SCAN", "program": "our DFT code", "energy_above_hull_meV_per_atom": 98, "magnetic_order": "none"}, "run_times": {"this_property": ["Our DFT code, r²SCAN single point with Bader charges (6 atoms, 576 k-points): 24 s on 4 vCPUs (Intel Xeon)."]}}